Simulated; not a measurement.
{"formula": "Sr2CoCuP2", "space_group": "P-6m2", "property": "electric field gradients and quadrupole couplings", "method": {"name": "r²SCAN", "program": "dft", "known_error": "In our tests on 74 crystals, none a known magnet or with a U, 83 quadrupole couplings lay typically 10% from the measured ones, but small ones can be far off, and in four salts with nearly degenerate d orbitals Fe's Mössbauer splittings were mostly 1.6 to 3 times too large."}, "notes": ["The gradients are for atoms at rest. Vzz is the tensor's principal value of largest size. A coupling is the size of eQVzz/h, for the isotope's tabulated quadrupole moment Q (Stone, IAEA, INDC(NDS)-0833, 2021). A site's number counts its element's sites in the structure's order.", "The gradients are those of the magnetic state, whose order, uneven filling of the orbitals or slight distortion can give a site a gradient or an asymmetry that the structure's symmetry forbids. Where it makes a site's atoms differ, the largest is given. An NQR line leaves out the hyperfine field of that order, which would split it.", "The remaining notes are on the crystal's structure and ground state.", "r²SCAN puts the magnetic metals Cr, Fe and Co too low in energy beside many of their compounds, so one that has been made can seem unstable, most of all where that element is among its competing phases.", "r²SCAN can give a metal moments that are too large, or that the real one lacks, and can choose the wrong order."], "caution": "Some of these results are doubtful; see the notes after them.", "structure": {"cell": {"a": 4.074, "c": 8.673}, "sites": [["Sr", "2g", 0, 0, 0.2527], ["Co", "1c", "1/3", "2/3", 0], ["Cu", "1f", "2/3", "1/3", 0.5], ["P", "1d", "1/3", "2/3", 0.5], ["P", "1e", "2/3", "1/3", 0]], "relaxed_in": "r²SCAN", "starting_structure": "a calculated one from the Open Quantum Materials Database"}, "values": {"sites": {"Sr": {"Vzz_1e21_V_per_m2": -3.72, "asymmetry": 0.42, "isotope": "87Sr", "quadrupole_coupling_size_MHz": 27.5, "highest_NQR_line_MHz": 4.51}, "Co": {"Vzz_1e21_V_per_m2": -9.01, "asymmetry": 0.94, "isotope": "59Co", "quadrupole_coupling_size_MHz": 91.5, "highest_NQR_line_MHz": 17.7}, "Cu": {"Vzz_1e21_V_per_m2": 13.0, "asymmetry": 0.01, "Vzz_axis": "along c", "isotope": "63Cu", "quadrupole_coupling_size_MHz": 69.3, "highest_NQR_line_MHz": 34.6}, "P1": {"Vzz_1e21_V_per_m2": -1.1, "asymmetry": 0.18}, "P2": {"Vzz_1e21_V_per_m2": -0.98, "asymmetry": 0.51}}}, "ground_state": {"method": "r²SCAN", "program": "dft", "energy_above_hull_meV_per_atom": 84, "magnetic_order": "antiferromagnetic"}, "notes_on_the_results": {"notes": ["By Löwdin's projections, Cu's d orbitals hold 9.74 electrons, and dxy + dx²−y² − (dxz + dyz)/2 − dz² is −0.01, with z along the axis of Vzz. These counts move charge from anions to cations, so they compare only between sites with like neighbours, and to about 0.03 electron. A positive imbalance makes Vzz more positive, but uneven p orbitals, which aren't counted, often outweigh it.", "At Sr, Co, P1 and P2, a coarser mesh of k-points may change the gradient by up to a quarter, or by 0.04 × 10²¹ V/m² where it is small.", "Where the asymmetry is near 1, Vzz's sign and axis say little.", "The remaining notes are on the crystal's structure and ground state.", "In its magnetic order, a distortion strains the crystal by up to 0.2% and shifts atoms by up to 0.07 Å, which is averaged out in the structure that is given.", "The ground state's bands, in r²SCAN, touch or overlap only slightly, and that functional can close a real gap."]}, "run_times": {"this_property": ["r²SCAN single point with electric field gradients, 2 runs (24 atoms, spin-polarised): 2.9 min (200 k-points) and 4.3 min (420 k-points) on 16 vCPUs (Intel Xeon).", "r²SCAN single point (24 atoms, 384 k-points, spin-polarised): 2.8 min on 16 vCPUs (AMD EPYC).", "Together these used 2.7 vCPU-hours."]}}